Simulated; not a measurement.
{"formula": "Ba5Ca2Nb3O15", "space_group": "I4/m", "property": "magnetic ground state among collinear orders", "method": {"name": "r²SCAN", "program": "dft", "known_error": "On oxides and halides that come out as metals without a U in our tests, it told rightly whether a magnet has a net moment or is an antiferromagnet in 25 of 44, and gave moments to 32 of 38 that have no magnetic order. Its competing phases and elements may have used any of our builds. Put on one zero, their energies agreed within 0.13 meV per atom in nine of ten, but about one magnetic run in fifty ended in another state."}, "notes": ["The moments are spins alone, and a site's is that within a sphere whose radius is about 0.4 of its atom's shortest bond.", "A label such as O2 counts that element's sites, in the structure's order.", "Without a U, r²SCAN can turn an insulating oxide or halide with moments into a metal.", "r²SCAN can give a metal moments that are too large, or that the real one lacks, and can choose the wrong order."], "caution": "Some of these results are doubtful; see the notes after them.", "structure": {"cell": {"a": 13.368, "c": 8.423}, "sites": [["Ba", "4d", 0, 0.5, 0.25], ["Ba", "16i", 0.1003, 0.1971, 0.2447], ["Ca", "8h", 0.2021, 0.3997, 0], ["Nb", "2a", 0, 0, 0], ["Nb", "2b", 0, 0, 0.5], ["Nb", "8h", 0.0982, 0.6943, 0], ["O", "4e", 0, 0, 0.2469], ["O", "8h", 0.0471, 0.3264, 0], ["O", "8h", 0.0565, 0.8627, 0], ["O", "8h", 0.1264, 0.5554, 0], ["O", "8h", 0.2393, 0.7385, 0], ["O", "8h", 0.3565, 0.4734, 0], ["O", "16i", 0.0963, 0.7093, 0.2313]], "relaxed_in": "r²SCAN", "starting_structure": "a calculated one from the Materials Project"}, "values": {"magnetic_order": "ferromagnetic", "kind_of_order_is_decided_in_this_method": false, "net_moment_μB_per_formula_unit": 1.0, "magnetisation_T": 0.031, "site_moments_μB": {"O2": 0.07, "O5": 0.14, "O6": 0.06, "O7": 0.1}, "spin_polarisation_at_fermi_level_percent": -94, "whole_band_gap_of_the_insulating_spin_eV": 3.71, "list_of_orders": [{"order": "parallel spins", "energy_meV_per_magnetic_atom": 0}, {"order": "no moments", "energy_meV_per_magnetic_atom": 11.3}]}, "ground_state": {"method": "r²SCAN", "program": "dft", "energy_above_hull_meV_per_atom": 39}, "notes_on_the_results": {"notes": ["By their coarse meshes of k-points, the list's energies can be several meV off.", "The polarisation is averaged over about 0.1 eV, and is negative since it favours the minority spin.", "The magnetic order is undecided, since the lowest states are too close to rank with confidence. One of them has a net moment of 0.6 μB per formula unit, and the values are for another.", "This is the lowest state found from eight collinear starts. The list's distances and energies, per magnetic atom, are from rougher runs with fewer k-points, on the structure relaxed from parallel spins. With the two compared states relaxed and with the full k-points, the best other state lies 9.9 meV per magnetic atom higher. The atoms that count as magnetic here are 2/5 of the O.", "The ground state's Fermi level lies about 0.1 eV below a gap of about 3.4 eV, with 2 holes between them for every 50 atoms. A functional without exact exchange, or a high symmetry, can spread out a carrier that the real crystal traps. It is a half-metal, with its gap in the majority spin. The polarisation's average reaches an edge of that gap, so the polarisation isn't a half-metal's 100% in the other spin, and the crystal may only be near one."]}}